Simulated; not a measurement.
{"formula": "YScPt2", "space_group": "Amm2", "property": "plasma frequency and Fermi velocity", "method": {"name": "r²SCAN", "program": "The DFT code and BoltzTraP2 26.3.1", "known_error": "In our tests on 28 metals, its plasma frequencies missed the measured ones by 13% in the median and were mostly too high, most of all in the magnets Fe and FeSn, at 1.7 and 2.6 times the measured."}, "notes": ["BoltzTraP2 interpolated the bands from 430 irreducible k-points. The sums over the Fermi surface are at 300 K, without spin–orbit coupling. The plasma frequency is Drude's, unscreened. All electrons are taken to have one mean free path λ, which isn't calculated. Correlations that make electrons heavier are left out."], "values": {"plasma_frequency_eV": 4.56, "rms_fermi_velocity_1e5_m_per_s": 4.87, "resistivity_times_mean_free_path_1e-16_ohm_m2": 12.3, "lowest_plasma_frequency_eV": 3.51, "highest_plasma_frequency_eV": 5.24, "resistivity_times_mean_free_path_along_best_axis_1e-16_ohm_m2": 10.2, "resistivity_times_mean_free_path_along_worst_axis_1e-16_ohm_m2": 20.3}, "structure": {"cell": {"a": 4.416, "b": 3.615, "c": 10.232}, "sites": [["Y", "2a", 0, 0, 0], ["Sc", "2b", 0.5, 0, 0.2775], ["Pt", "2a", 0, 0, 0.7291], ["Pt", "2b", 0.5, 0, 0.5546]], "relaxed_in": "r²SCAN", "starting_structure": "a calculated one from the Alexandria database"}, "ground_state": {"method": "r²SCAN", "program": "dft", "energy_above_hull_meV_per_atom": 61, "magnetic_order": "none"}, "notes_on_the_results": {"notes": ["The plasma frequency is 5.24 eV along a, 4.74 along b and 3.51 along c, with a root mean square of 4.56. On their own k-mesh, these sums have 0.69 states per eV and atom at the Fermi level.", "The resistivity times λ is 10.2 × 10⁻¹⁶ Ω m² along a, 10.3 along b and 20.3 along c, with a harmonic mean of 12.3.", "The remaining notes are on the crystal's structure and ground state.", "The crystal lies 61 meV per atom above another structure of this formula, one from our own calculations in space group Cmcm."]}, "run_times": {"this_property": ["r²SCAN single point with band energies, 3 runs (4 atoms, 576 k-points): from 11 s (bands at 168 k-points) to 40 s (bands at 320 k-points) on 4 vCPUs, summing to 68 s.", "BoltzTraP2, band interpolation and Boltzmann transport, 2 runs (4 atoms, 3 bands): 5 s (168 irreducible k-points) and 6 s (430 irreducible k-points) on 4 vCPUs (Intel Xeon).", "Together these used 5.3 vCPU-minutes."]}}